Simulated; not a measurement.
{"material": "Ge/Si₀.₁₈₇₅Ge₀.₈₁₂₅ on Si(001)", "family": "junctions of silicon, germanium and tin", "design": {"substrate": "Si", "face": "001", "first": "Ge", "second": "Si0.1875Ge0.8125"}, "junction": "Ge/Si₀.₁₈₇₅Ge₀.₈₁₂₅ on Si(001)", "substrate": "Si", "face": "001", "method": "VASP. Each layer is strained to the substrate's lattice and relaxed in r²SCAN+rVV10. Its band edges are HSE06's, plus the shift that spin–orbit coupling gives the valence edge in r²SCAN. A superlattice of the two, relaxed in r²SCAN, lines them up. An alloy's conduction edge is the centre of its lowest unfolded valley. Its valence edge comes from the centre of its cell's three top levels, split again by the standard three-band formula, with its parents' calculated splitting under this strain and the cell's own strength of spin–orbit coupling.", "check_against_measurements": {"summary": "Against 19 measured junctions on (001), the barrier for holes missed by 0.10 eV on average, which passed narrowly. Most were measured by only one laboratory each, 17 have pure silicon as one side, and only three differ in tin, by up to 10%. The four barriers for electrons all join silicon to alloys with at most 35% germanium, so those in germanium-rich or tin alloys are unchecked, as are junctions of germanium with its tin alloys, the (110) face and the gaps.", "properties": {"barrier for holes": {"bar": "met", "least_change_taken_as_resolved": "0.2 eV"}, "barrier for electrons": {"bar": "missed, with only four measured junctions against the six needed, though those were 0.05 eV off on average", "least_change_taken_as_resolved": "0.2 eV"}}}, "limits": "The atoms are at rest and the interfaces abrupt. Each layer is taken as coherent and uniform, whether or not it could be grown so. This method's gaps are mostly too small, by up to about 0.3 eV in cubic III–V compounds, 0.5 in cubic II–VI ones and 0.9 in ZnO, so it can close a narrow gap that is really open. Against the centre of the top levels in cells of 256 atoms, in r²SCAN without spin–orbit coupling, an alloy's valence edge was mostly within 0.04 eV, but up to 0.12 too low in alloys of very unlike anions, whose highest, partly localised level lay up to 0.18 above it. The small cell also mixes the valleys, so the conduction edge can lie 0.3 eV above the cell's lowest level, and is then uncertain by about 0.1.", "definition": "A barrier is the step in energy that a carrier meets in passing from the first layer into the second, as the mean of the superlattice's two interfaces. For electrons it is the second layer's conduction edge less the first's, and for holes the first layer's valence edge less the second's.", "barriers_eV": {"HSE06": {"electrons": -0.094, "holes": 0.194}, "HSE06 with spin–orbit coupling": {"electrons": -0.094, "holes": 0.209}}, "alignment_as_calculated": "of type II, with electrons in the second layer and holes in the first, whose edges lie 0.36 eV apart, though its smaller barrier is near enough to zero for the method's error to change the type", "first_layer": {"material": "Ge", "cell": "four atoms", "unstrained_a_by_Vegards_law_A": 5.65, "mean_strain_in_plane_percent": -3.86, "strain_along_growth_axis_percent": 2.84, "mean_tensile_stress_in_plane_GPa": -6.5, "mean_bond_lengths_A": {"Ge–Ge": 2.408}, "band_gap_eV": {"HSE06": 0.553, "HSE06 with spin–orbit coupling": 0.455}, "HSE06_valleys_above_conduction_edge_eV": {"Δ": [-0.0, -0.0, 0.68], "L": [0.13, 0.13, 0.13, 0.13], "X": [0.23, 0.23, 0.83], "Γ": [0.62]}, "r2SCAN_splitting_of_top_two_valence_bands_eV": 0.162, "structure_before_relaxing": {"cell_A": [[3.841, 0.0, 0.0], [0.0, 3.841, 0.0], [0.0, 0.0, 5.863]], "symbols": ["Ge", "Ge", "Ge", "Ge"], "positions_A": [[0.0, 0.0, 0.733], [1.92, 0.0, 2.199], [1.92, 1.92, 3.664], [0.0, 1.92, 5.13]]}, "structure_after_relaxing": {"cell_A": [[3.841, 0.0, 0.0], [0.0, 3.841, 0.0], [0.0, 0.0, 5.81]], "symbols": ["Ge", "Ge", "Ge", "Ge"], "positions_A": [[0.0, -0.0, 0.726], [1.92, 0.0, 2.179], [1.92, 1.92, 3.632], [-0.0, 1.92, 5.084]]}}, "second_layer": {"material": "Si0.1875Ge0.8125", "cell": "one special quasirandom structure of 32 atoms", "unstrained_a_by_Vegards_law_A": 5.609, "mean_strain_in_plane_percent": -3.16, "strain_along_growth_axis_percent": 2.18, "mean_tensile_stress_in_plane_GPa": -5.2, "mean_bond_lengths_A": {"Ge–Ge": 2.41, "Si–Ge": 2.373, "Si–Si": 2.335}, "band_gap_eV": {"HSE06": 0.654, "HSE06 with spin–orbit coupling": 0.571}, "HSE06_valleys_above_conduction_edge_eV": {"Δ": [0.0, 0.0, 0.49], "X": [0.15, 0.15, 0.58], "L": [0.29, 0.31, 0.31, 0.3], "Γ": [1.08]}, "splitting_of_top_two_valence_bands_from_its_parents_under_this_strain_eV": 0.134, "small_cells_own_highest_level_above_the_valence_edge_eV": 0.002, "structure_before_relaxing": {"cell_A": [[7.682, 0.0, 0.0], [0.0, 7.682, 0.0], [0.0, 0.0, 11.561]], "symbols": ["Ge", "Ge", "Si", "Ge", "Si", "Ge", "Ge", "Ge", "Ge", "Ge", "Ge", "Ge", "Si", "Ge", "Ge", "Ge", "Ge", "Si", "Ge", "Ge", "Ge", "Ge", "Ge", "Ge", "Ge", "Ge", "Si", "Ge", "Ge", "Si", "Ge", "Ge"], "positions_A": [[0.0, 0.0, 0.723], [1.92, 0.0, 2.168], [1.92, 1.92, 3.613], [0.0, 1.92, 5.058], [0.0, 0.0, 6.503], [1.92, 0.0, 7.948], [1.92, 1.92, 9.394], [0.0, 1.92, 10.839], [0.0, 3.841, 0.723], [1.92, 3.841, 2.168], [1.92, 5.762, 3.613], [0.0, 5.762, 5.058], [0.0, 3.841, 6.503], [1.92, 3.841, 7.948], [1.92, 5.762, 9.394], [0.0, 5.762, 10.839], [3.841, 0.0, 0.723], [5.762, 0.0, 2.168], [5.762, 1.92, 3.613], [3.841, 1.92, 5.058], [3.841, 0.0, 6.503], [5.762, 0.0, 7.948], [5.762, 1.92, 9.394], [3.841, 1.92, 10.839], [3.841, 3.841, 0.723], [5.762, 3.841, 2.168], [5.762, 5.762, 3.613], [3.841, 5.762, 5.058], [3.841, 3.841, 6.503], [5.762, 3.841, 7.948], [5.762, 5.762, 9.394], [3.841, 5.762, 10.839]]}, "structure_after_relaxing": {"cell_A": [[7.682, 0.0, 0.0], [0.0, 7.682, 0.0], [0.0, 0.0, 11.462]], "symbols": ["Ge", "Ge", "Si", "Ge", "Si", "Ge", "Ge", "Ge", "Ge", "Ge", "Ge", "Ge", "Si", "Ge", "Ge", "Ge", "Ge", "Si", "Ge", "Ge", "Ge", "Ge", "Ge", "Ge", "Ge", "Ge", "Si", "Ge", "Ge", "Si", "Ge", "Ge"], "positions_A": [[-0.03, -0.001, 0.745], [1.916, 0.026, 2.178], [1.909, 1.925, 3.601], [0.017, 1.922, 5.039], [-0.002, 0.0, 6.434], [1.893, -0.004, 7.85], [1.914, 1.916, 9.308], [-0.012, 1.918, 10.751], [-0.0, 3.841, 0.726], [1.915, 3.814, 2.177], [1.911, 5.757, 3.601], [-0.035, 5.761, 5.039], [-0.028, 3.841, 6.452], [1.895, 3.845, 7.852], [1.914, 5.766, 9.307], [-0.004, 5.763, 10.75], [3.872, -0.001, 0.748], [5.767, -0.025, 2.178], [5.771, 1.895, 3.572], [3.822, 1.922, 4.99], [3.841, 0.001, 6.434], [5.788, 0.004, 7.852], [5.768, 1.946, 9.279], [3.854, 1.918, 10.742], [3.841, 3.841, 0.728], [5.766, 3.867, 2.177], [5.772, 5.786, 3.574], [3.876, 5.761, 4.991], [3.872, 3.841, 6.451], [5.787, 3.837, 7.853], [5.768, 5.736, 9.278], [3.845, 5.763, 10.741]]}}, "superlattice_before_relaxing": {"cell_A": [[7.682, 0.0, 0.0], [0.0, 7.682, 0.0], [0.0, 0.0, 34.625]], "symbols": ["Ge", "Ge", "Ge", "Ge", "Ge", "Ge", "Ge", "Ge", "Ge", "Ge", "Ge", "Ge", "Ge", "Ge", "Ge", "Ge", "Ge", "Ge", "Ge", "Ge", "Ge", "Ge", "Ge", "Ge", "Ge", "Ge", "Ge", "Ge", "Ge", "Ge", "Ge", "Ge", "Ge", "Ge", "Ge", "Ge", "Ge", "Ge", "Ge", "Ge", "Ge", "Ge", "Ge", "Ge", "Ge", "Ge", "Ge", "Ge", "Ge", "Ge", "Si", "Ge", "Si", "Ge", "Ge", "Ge", "Ge", "Ge", "Ge", "Ge", "Si", "Ge", "Ge", "Ge", "Ge", "Si", "Ge", "Ge", "Ge", "Ge", "Ge", "Ge", "Ge", "Ge", "Si", "Ge", "Ge", "Si", "Ge", "Ge", "Ge", "Ge", "Si", "Ge", "Ge", "Ge", "Ge", "Ge", "Ge", "Si", "Ge", "Ge", "Ge", "Ge", "Si", "Ge"], "positions_A": [[0.0, 0.0, 0.726], [1.92, 0.0, 2.179], [1.92, 1.92, 3.632], [0.0, 1.92, 5.084], [0.0, 0.0, 6.537], [1.92, 0.0, 7.989], [1.92, 1.92, 9.442], [0.0, 1.92, 10.895], [0.0, 0.0, 12.347], [1.92, 0.0, 13.8], [1.92, 1.92, 15.252], [0.0, 1.92, 16.705], [0.0, 3.841, 0.726], [1.92, 3.841, 2.179], [1.92, 5.762, 3.632], [0.0, 5.762, 5.084], [0.0, 3.841, 6.537], [1.92, 3.841, 7.989], [1.92, 5.762, 9.442], [0.0, 5.762, 10.895], [0.0, 3.841, 12.347], [1.92, 3.841, 13.8], [1.92, 5.762, 15.252], [0.0, 5.762, 16.705], [3.841, 0.0, 0.726], [5.762, 0.0, 2.179], [5.762, 1.92, 3.632], [3.841, 1.92, 5.084], [3.841, 0.0, 6.537], [5.762, 0.0, 7.989], [5.762, 1.92, 9.442], [3.841, 1.92, 10.895], [3.841, 0.0, 12.347], [5.762, 0.0, 13.8], [5.762, 1.92, 15.252], [3.841, 1.92, 16.705], [3.841, 3.841, 0.726], [5.762, 3.841, 2.179], [5.762, 5.762, 3.632], [3.841, 5.762, 5.084], [3.841, 3.841, 6.537], [5.762, 3.841, 7.989], [5.762, 5.762, 9.442], [3.841, 5.762, 10.895], [3.841, 3.841, 12.347], [5.762, 3.841, 13.8], [5.762, 5.762, 15.252], [3.841, 5.762, 16.705], [7.652, 7.681, 18.176], [1.916, 0.026, 19.61], [1.909, 1.925, 21.032], [0.017, 1.922, 22.47], [7.68, 0.0, 23.865], [1.893, 7.678, 25.282], [1.914, 1.916, 26.739], [7.67, 1.918, 28.182], [7.682, 3.841, 18.157], [1.915, 3.814, 19.609], [1.911, 5.757, 21.032], [7.647, 5.761, 22.47], [7.654, 3.841, 23.883], [1.895, 3.845, 25.283], [1.914, 5.766, 26.738], [7.678, 5.763, 28.181], [3.872, 7.681, 18.179], [5.767, 7.657, 19.609], [5.771, 1.895, 21.004], [3.822, 1.922, 22.422], [3.841, 0.001, 23.865], [5.788, 0.004, 25.283], [5.768, 1.946, 26.71], [3.854, 1.918, 28.173], [3.841, 3.841, 18.159], [5.766, 3.867, 19.608], [5.772, 5.786, 21.005], [3.876, 5.761, 22.422], [3.872, 3.841, 23.882], [5.787, 3.837, 25.285], [5.768, 5.736, 26.71], [3.845, 5.763, 28.172], [7.652, 7.681, 29.639], [1.916, 0.026, 31.072], [1.909, 1.925, 32.495], [0.017, 1.922, 33.933], [7.682, 3.841, 29.619], [1.915, 3.814, 31.071], [1.911, 5.757, 32.495], [7.647, 5.761, 33.932], [3.872, 7.681, 29.641], [5.767, 7.657, 31.071], [5.771, 1.895, 32.466], [3.822, 1.922, 33.884], [3.841, 3.841, 29.621], [5.766, 3.867, 31.071], [5.772, 5.786, 32.467], [3.876, 5.761, 33.884]]}, "superlattice_after_relaxing": {"cell_A": [[7.682, 0.0, 0.0], [0.0, 7.682, 0.0], [0.0, 0.0, 34.625]], "symbols": ["Ge", "Ge", "Ge", "Ge", "Ge", "Ge", "Ge", "Ge", "Ge", "Ge", "Ge", "Ge", "Ge", "Ge", "Ge", "Ge", "Ge", "Ge", "Ge", "Ge", "Ge", "Ge", "Ge", "Ge", "Ge", "Ge", "Ge", "Ge", "Ge", "Ge", "Ge", "Ge", "Ge", "Ge", "Ge", "Ge", "Ge", "Ge", "Ge", "Ge", "Ge", "Ge", "Ge", "Ge", "Ge", "Ge", "Ge", "Ge", "Ge", "Ge", "Si", "Ge", "Si", "Ge", "Ge", "Ge", "Ge", "Ge", "Ge", "Ge", "Si", "Ge", "Ge", "Ge", "Ge", "Si", "Ge", "Ge", "Ge", "Ge", "Ge", "Ge", "Ge", "Ge", "Si", "Ge", "Ge", "Si", "Ge", "Ge", "Ge", "Ge", "Si", "Ge", "Ge", "Ge", "Ge", "Ge", "Ge", "Si", "Ge", "Ge", "Ge", "Ge", "Si", "Ge"], "positions_A": [[-0.0, 0.001, 0.735], [1.923, -0.005, 2.183], [1.921, 1.923, 3.628], [0.002, 1.922, 5.087], [0.001, 0.0, 6.539], [1.92, -0.0, 7.993], [1.92, 1.921, 9.446], [0.0, 1.921, 10.9], [-0.001, -0.0, 12.352], [1.922, 0.001, 13.803], [1.922, 1.913, 15.268], [-0.009, 1.913, 16.709], [-0.006, 3.842, 0.726], [1.923, 3.847, 2.174], [1.921, 5.76, 3.637], [-0.002, 5.761, 5.087], [0.0, 3.841, 6.54], [1.92, 3.841, 7.993], [1.92, 5.761, 9.446], [0.001, 5.76, 10.9], [0.001, 3.841, 12.356], [1.922, 3.839, 13.814], [1.922, 5.768, 15.259], [0.002, 5.768, 16.709], [3.841, 0.001, 0.732], [5.759, 0.006, 2.185], [5.761, 1.921, 3.64], [3.839, 1.921, 5.087], [3.84, 0.0, 6.54], [5.762, 0.0, 7.993], [5.761, 1.921, 9.446], [3.84, 1.921, 10.898], [3.841, -0.0, 12.35], [5.76, -0.002, 13.803], [5.759, 1.918, 15.253], [3.85, 1.913, 16.718], [3.847, 3.842, 0.722], [5.759, 3.836, 2.184], [5.761, 5.762, 3.631], [3.842, 5.761, 5.087], [3.84, 3.841, 6.541], [5.762, 3.841, 7.993], [5.761, 5.761, 9.446], [3.84, 5.76, 10.898], [3.839, 3.841, 12.354], [5.76, 3.842, 13.806], [5.759, 5.762, 15.261], [3.838, 5.768, 16.717], [7.657, 7.681, 18.174], [1.913, 0.027, 19.616], [1.907, 1.926, 21.032], [0.016, 1.923, 22.469], [7.68, 0.001, 23.861], [1.892, 7.678, 25.276], [1.914, 1.916, 26.734], [7.67, 1.919, 28.18], [7.682, 3.84, 18.145], [1.912, 3.813, 19.605], [1.909, 5.756, 21.032], [7.646, 5.76, 22.469], [7.653, 3.841, 23.881], [1.895, 3.845, 25.279], [1.913, 5.766, 26.734], [7.677, 5.762, 28.18], [3.866, 7.681, 18.188], [5.769, 7.657, 19.605], [5.772, 1.895, 20.999], [3.822, 1.924, 22.417], [3.842, 0.001, 23.859], [5.789, 0.004, 25.278], [5.77, 1.948, 26.704], [3.855, 1.919, 28.165], [3.84, 3.84, 18.159], [5.769, 3.868, 19.602], [5.774, 5.786, 21.001], [3.877, 5.76, 22.417], [3.874, 3.841, 23.879], [5.789, 3.837, 25.28], [5.77, 5.735, 26.704], [3.847, 5.762, 28.165], [7.65, 7.681, 29.636], [1.922, 0.027, 31.058], [1.921, 1.917, 32.484], [0.022, 1.916, 33.9], [7.682, 3.841, 29.621], [1.921, 3.814, 31.069], [1.921, 5.765, 32.485], [7.65, 5.768, 33.9], [3.874, 7.681, 29.63], [5.762, 7.657, 31.066], [5.761, 1.894, 32.462], [3.819, 1.916, 33.896], [3.841, 3.841, 29.614], [5.761, 3.868, 31.068], [5.762, 5.788, 32.463], [3.874, 5.768, 33.896]]}, "run_times": ["r²SCAN+rVV10 relaxation of a strained layer in VASP, 2 runs (4 to 32 atoms): 154 to 2,044 s each on 16 vCPUs (AMD EPYC, Intel Xeon).", "r²SCAN and HSE06 levels of a strained layer in VASP, 2 runs (4 to 32 atoms): 197 to 4,023 s each on 16 vCPUs (AMD EPYC).", "r²SCAN levels of a strained layer, without and with spin–orbit coupling, in VASP, 2 runs (4 to 32 atoms): 65 to 512 s each on 16 vCPUs (AMD EPYC, Intel Xeon).", "r²SCAN relaxation of the superlattice in VASP (96 atoms): 1,383 s on 60 vCPUs (AMD EPYC)."]}